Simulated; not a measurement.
{"formula": "CoNi3Si8", "space_group": "Pm-3m", "property": "dilute substitutional solute", "of": {"solute": "Ta"}, "method": {"name": "r²SCAN supercell, relaxed in a fixed cell and corrected for its strain", "program": "dft", "known_error": "In pure non-magnetic metals, plain r²SCAN missed 22 measured heats of solution by 0.13 eV on average and up to 0.5, 32 changes of volume by 0.6 Å³ and up to 3.8, with transition metals' the worst, and 18 bindings with a vacancy by 0.07 eV and up to 0.2, and all three heats at saturation were 0.3 to 0.7 eV too high; no compound was checked."}, "notes": ["One atom of Ta took the place of one of Si or Co or Ni in a supercell of 48 atoms that repeats every 9.3 Å, and the atoms were relaxed in the fixed cell. Each of three unlike sites was calculated.", "No site between the atoms was calculated. Each relaxation kept its starting symmetry, so a lower form with less would have been missed. Zero-point motion and the entropy of vibrations are left out."], "structure": {"cell": {"a": 5.351}, "sites": [["Co", "1a", 0, 0, 0], ["Ni", "3c", 0, 0.5, 0.5], ["Si", "8g", 0.2481, 0.2481, 0.2481]], "relaxed_in": "r²SCAN", "starting_structure": "an ordered model of a disordered alloy, made by putting other elements into a structure from the Materials Project or the Crystallography Open Database and relaxing it with the learned potential PET-OMat"}, "values": {"replaces": "Si", "heat_of_solution_from_its_element_eV": 0.79, "chemical_potential_of_the_replaced_atom_for_that_heat_from_its_element_eV": -0.21, "heat_of_solution_at_saturation_eV": 1.99, "change_of_volume_Å3_per_solute_atom": 9.5, "strongest_binding_with_a_neighbouring_vacancy_eV": -0.03, "that_vacancy_is_of": "Si"}, "ground_state": {"method": "r²SCAN", "program": "dft", "energy_above_hull_meV_per_atom": 0, "magnetic_order": "none"}, "notes_on_the_results": {"notes": ["Its heat of solution on Si is 0.79 eV, counted from bcc Ta (space group Im-3m). That is for the growth of the host that favours the solute most, with a chemical potential, counted from the element at 0 K, of −0.21 eV for Si, in equilibrium with solid CoNiSi₄ from the Materials Project and solid NiSi from the Materials Project. It would be 2.27 eV on Co and 2.66 eV on Ni, in the growth that favours each. So those differences aren't site preferences. In a growth in which the host is poorest in Si, the Ta prefers the site of Si to that of Co by 2.22 eV. In a growth in which the host is poorest in Co, the Ta prefers the site of Si to that of Co by 1.27 eV. In a growth in which the host is poorest in Ni, the Ta prefers the site of Si to that of Co by 1.59 eV. At saturation the heat on Si is 1.99 eV, with chemical potentials, counted from the elements at 0 K, of −1.17 eV for Ta and −0.18 eV for Si, in equilibrium with solid CoNiSi₄ from the Materials Project and solid TaNiSi from the Materials Project. The higher that is, the less dissolves.", "Relaxing moves the nearest atoms: 1 Co by 0.05 Å outwards; 3 Ni by 0.08 Å outwards on average; 6 Si by 0.03 Å outwards on average. By the cell's stress and the host's bulk modulus, each atom of Ta would swell the crystal by 9.5 Å³, or 75% of a mean atom's volume. For the fixed cell's strain, 0.05 eV has been taken off its energy there. For so large a misfit, larger cells changed the heats by up to 0.2 eV in our tests. The Ta has next to no moment.", "Its binding energy with a vacancy of Si at 2.70 Å is −0.03 eV, so they repel. There the Ta, which is on Si, moves 0.19 Å towards the empty site. With other neighbours it is −0.07 eV for Si at 2.65 Å. Each is counted from the solute and the vacancy in cells of their own, with every cell corrected for its strain. A lone vacancy takes 1.17 eV on Si, 2.08 eV on Ni and 2.56 eV on Co, in the growth for which the heat of solution is given.", "With a vacancy of Co at 2.30 Å, the Ta moves over half way into the empty site, and the cell lies 1.35 eV under the two apart. That can part into other defects than those two, so it isn't counted as a binding, though it may be bound. With a vacancy of Ni at 2.32 Å, the Ta moves over half way into the empty site, and the cell lies 0.82 eV under the two apart. That can part into other defects than those two, so it isn't counted as a binding, though it may be bound."]}, "run_times": {"this_property": ["Choice of a supercell: 2 s on 16 vCPUs (AMD EPYC).", "r²SCAN single point, 3 runs (12 atoms, 1,372 k-points): 10 to 15 s each on 4 vCPUs (AMD EPYC), summing to 39 s.", "r²SCAN single point, 25 runs: from 14 s (48 atoms, 3×3×3 k-mesh, spin-polarised) to 4.3 min (47 atoms, 7×7×7 k-mesh) on 16 vCPUs (AMD EPYC), summing to 28 min.", "r²SCAN relaxation in a fixed cell, 21 runs (3×3×3 k-mesh): from 12 s (47 atoms, 5 steps) to 68 s (47 atoms, 11 steps) on 16 vCPUs (AMD EPYC), summing to 9.7 min.", "Together these used 10 vCPU-hours.", "Its runs, timed or not, include those on the perfect crystal, but not any shared ones behind its elements' energies and its competing phases."]}}